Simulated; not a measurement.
{"formula": "TaW2Si6", "space_group": "C222", "property": "plasma frequency and Fermi velocity", "method": {"name": "r²SCAN", "program": "The DFT code and BoltzTraP2 26.3.1", "known_error": "In our tests on 28 metals, its plasma frequencies missed the measured ones by 13% in the median and were mostly too high, most of all in the magnets Fe and FeSn, at 1.7 and 2.6 times the measured."}, "notes": ["BoltzTraP2 interpolated the bands from 285 irreducible k-points. The sums over the Fermi surface are at 300 K, without spin–orbit coupling. The plasma frequency is Drude's, unscreened. All electrons are taken to have one mean free path λ, which isn't calculated. Correlations that make electrons heavier are left out."], "values": {"plasma_frequency_eV": 2.94, "rms_fermi_velocity_1e5_m_per_s": 4.63, "resistivity_times_mean_free_path_1e-16_ohm_m2": 27.5, "lowest_plasma_frequency_eV": 2.2, "highest_plasma_frequency_eV": 3.97, "resistivity_times_mean_free_path_along_best_axis_1e-16_ohm_m2": 14.8, "resistivity_times_mean_free_path_along_worst_axis_1e-16_ohm_m2": 51.6}, "structure": {"cell": {"a": 4.677, "b": 8.044, "c": 6.538}, "sites": [["Ta", "2a", 0, 0, 0], ["W", "4k", 0.25, 0.25, 0.665], ["Si", "4g", 0, 0.338, 0], ["Si", "8l", 0.2418, 0.4186, 0.3343]], "relaxed_in": "r²SCAN", "starting_structure": "a calculated one from the Alexandria database"}, "ground_state": {"method": "r²SCAN", "program": "dft", "energy_above_hull_meV_per_atom": 55, "magnetic_order": "none"}, "notes_on_the_results": {"notes": ["The plasma frequency is 3.97 eV along c, 2.31 along b and 2.20 along a, with a root mean square of 2.94. On their own k-mesh, these sums have 0.21 states per eV and atom at the Fermi level.", "The resistivity times λ is 14.8 × 10⁻¹⁶ Ω m² along c, 45.3 along b and 51.6 along a, with a harmonic mean of 27.5."]}, "run_times": {"this_property": ["r²SCAN single point with band energies (9 atoms, 360 k-points, bands at 111 k-points): 20 s on 4 vCPUs (AMD EPYC).", "r²SCAN single point with band energies, 2 runs (9 atoms, 360 k-points): 10 s (bands at 285 k-points) and 15 s (bands at 320 k-points) on 16 vCPUs (AMD EPYC).", "BoltzTraP2, band interpolation and Boltzmann transport, 2 runs (9 atoms, 2 bands): 3 s (111 irreducible k-points) and 3 s (285 irreducible k-points) on 4 vCPUs (AMD EPYC).", "Together these used 8.4 vCPU-minutes."]}}